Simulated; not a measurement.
{"formula": "NiGe4", "space_group": "P4/mmm", "property": "relaxed structure and formation energy", "method": {"name": "r²SCAN+rVV10", "program": "dft", "known_error": "On layered crystals in our tests, it missed measured formation enthalpies by 0.08 eV per atom and volumes by 1.9% on average. Its competing phases and elements may have used one too. Put on one zero, their energies agreed within 0.13 meV per atom in nine of ten, but about one magnetic run in fifty ended in another state."}, "notes": ["A learned potential took the relaxation's first steps, and DFT finished it. No distortion of lower symmetry was looked for, except any that an order of spins or orbitals brings, so the crystal may be unstable against one.", "The hull is built from a list of measured and predicted phases of these elements, in the same method. Most of those were relaxed by a learned potential and then loosely by DFT, which in a few left the potential's cell as it was.", "In our tests the cohesive energies of 22 transition metals missed by 0.4 eV per atom on average, and a compound carries its elements' errors in proportion.", "The states at the Fermi level are averaged over about 0.1 eV.", "The formation energy is relative to ferromagnetic fcc Ni and diamond Ge.", "Our list of phases has no other structure of this formula, so none was compared."], "caution": "Some of these results are doubtful; see the notes after them.", "values": {"formation_energy_eV_per_atom": 0.072, "energy_above_hull_meV_per_atom": 186, "cohesive_energy_eV_per_atom": 4.16, "band_gap_eV": 0.0, "states_at_fermi_level_per_eV_per_atom": 0.36, "unenhanced_sommerfeld_coefficient_mJ_per_K2_per_mol_of_atoms": 0.84, "density_g_per_cm3": 6.86, "volume_Å3_per_atom": 16.91, "magnetic_order": "none", "dimensions_of_bonding": 3, "is_polar": false, "nearest_neighbours_Å": {"Ni–Ge": 2.45}, "neighbours": {"Ni": "8 Ge at 2.45 Å [cube]", "Ge": "2 Ni at 2.45 Å and 6 Ge (1 at 2.55, 4 at 2.78 and 1 at 2.91 Å)"}, "shortest_distances_of_other_pairs_Å": {"Ni–Ni": 3.94}, "lowest_mixture_of_other_formulas": [{"formula": "Ge", "share_of_atoms": 0.6}, {"formula": "NiGe", "space_group": "Pnma", "share_of_atoms": 0.4, "formation_energy_eV_per_atom": -0.285, "structure_is_from": "the Materials Project"}], "energy_above_that_mixture_meV_per_atom": 186}, "structure": {"cell": {"a": 3.936, "c": 5.459}, "sites": [["Ni", "1a", 0, 0, 0], ["Ge", "4i", 0, 0.5, 0.2665]], "relaxed_in": "r²SCAN+rVV10", "before_relaxation": {"source": "a guess, made by putting other elements into a structure that a learned potential had relaxed, and scaling its cell", "space_group": "P4/nbm", "origin_choice": 2, "cell": {"a": 5.841, "c": 5.153}, "sites": [["Ni", "2a", 0.25, 0.25, 0], ["Ge", "8m", 0.0762, 0.9238, 0.2502]]}}, "notes_on_the_results": {"notes": ["The crystal's relaxation moved far from the starting structure.", "The crystal's relaxation began in space group P4/nbm with 10 atoms in the primitive cell, and ended within 0.03 Å of the higher symmetry of space group P4/mmm.", "No lower state came from starting with parallel or opposed spins."]}, "run_times": {"relaxation_and_ground_state": ["The learned potential PET-OMat, first guess at the structure, which DFT may not use (10 atoms): 18 s on 4 vCPUs (AMD EPYC).", "r²SCAN+rVV10 single point, 20 runs: from 7 s (5 atoms, 392 k-points, light settings) to 23 s (10 atoms, 200 k-points, spin-polarised, light settings) on 4 vCPUs (AMD EPYC), summing to 3.9 min.", "r²SCAN+rVV10 single point, 6 runs (spin-polarised, light settings): from 8 s (10 atoms, 250 k-points) to 16 s (20 atoms, 128 k-points) on 16 vCPUs (AMD EPYC), summing to 70 s.", "r²SCAN+rVV10 relaxation, 4 runs: from 11 s (5 atoms, 972 k-points, 6 steps) to 15 s (10 atoms, 588 k-points, 4 steps) on 16 vCPUs (AMD EPYC), summing to 50 s.", "r²SCAN+rVV10 relaxation (5 atoms, 490 k-points, 5 steps): 14 s on 4 vCPUs (AMD EPYC).", "r²SCAN+rVV10 single point with band energies (5 atoms, 490 k-points, bands at 224 k-points): 15 s on 4 vCPUs (AMD EPYC).", "Together these used 51 vCPU-minutes."]}}